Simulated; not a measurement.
{"formula": "Ti2MnFeRh2Al2", "space_group": "P-4m2", "property": "magnetic moments under pressure", "method": {"name": "r²SCAN, from cells of slightly less and more volume with the shape and atoms relaxed, at 0 K", "program": "dft", "known_error": "In our tests of r²SCAN on three strongly magnetic metals, the net moment's fall with pressure was within 12% of the measured one in two of them, but three times too small in YFe₂, and in 29 crystals whose d ln m/d ln V was 1 or more, another meta-GGA found no magnetic order in half, and typically differed by a factor of two in the rest."}, "notes": ["The remaining notes are on the crystal's structure and ground state.", "r²SCAN puts the magnetic metals Cr, Fe and Co too low in energy beside many of their compounds, so one that has been made can seem unstable, most of all where that element is among its competing phases.", "r²SCAN can give a metal moments that are too large, or that the real one lacks, and can choose the wrong order."], "caution": "Some of these results are doubtful; see the notes after them.", "values": {"log_moment_slope_with_log_volume": 5.95, "hydrostatic_bulk_modulus_GPa": 177}, "structure": {"cell": {"a": 4.203, "c": 6.03}, "sites": [["Ti", "2g", 0, 0.5, 0.2544], ["Mn", "1a", 0, 0, 0], ["Fe", "1c", 0.5, 0.5, 0.5], ["Rh", "1b", 0.5, 0.5, 0], ["Rh", "1d", 0, 0, 0.5], ["Al", "2g", 0, 0.5, 0.7462]], "relaxed_in": "r²SCAN", "starting_structure": "a calculated one from the Open Quantum Materials Database"}, "ground_state": {"method": "r²SCAN", "program": "dft", "energy_above_hull_meV_per_atom": 28, "magnetic_order": "antiferromagnetic", "kind_of_order_is_decided_in_this_method": false}, "notes_on_the_results": {"notes": ["With 2% less and more volume (steps of 0.02 in ln V), and the shape and atoms relaxed, in the same magnetic order, the pressure changes by +3.74 and −3.33 GPa, which is a bulk modulus of 177 GPa. Each 1% of volume changes a by 0.35% and c by 0.29%.", "The integral of the spin density's size, which is 0.41 μB per atom, changes by −11.69% when squeezed and by +12.12% when stretched, so d ln m/d ln V is 5.95.", "Its elastic constants didn't settle whether the structure is mechanically stable, and these results are for it with its symmetry kept.", "The remaining notes are on the crystal's structure and ground state.", "The magnetic order is undecided, since the lowest states are too close to rank with confidence.", "In its magnetic order, a distortion strains the crystal by up to 0.3% and shifts atoms by up to 0.02 Å, which is averaged out in the structure that is given."]}, "run_times": {"this_property": ["r²SCAN relaxation in a fixed cell, 9 runs (16 atoms, 384 k-points, spin-polarised): from 55 s (3 steps) to 2.2 min (4 steps) on 16 vCPUs (AMD EPYC), summing to 13 min."]}}